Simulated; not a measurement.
{"step": "AlH(acac)* → Al(acac)* + H*", "abbreviations": {"acac": "acetylacetonate, C5H7O2"}, "face": "Co(0001)", "about": "Part of a network of reactions for the thermal atomic layer deposition of Co on itself. The slab was cut from the crystal at rev-vdW-DF2's lattice (a = 2.478, c = 4.003 Å), and is 6.0 Å thick, with its lowest 50% of atoms held. It's a magnet in rev-vdW-DF2, with up to 1.7 μB on an atom, and the learned potentials that proposed its structures take no spin. In rev-vdW-DF2's tests of this slab with Cl, CO and an adatom, a finer k-mesh than the energies' moved an energy of adsorption by up to 0.02 eV (1.2%), a wider cell (where the site was the same) by 0.01 eV (0.7%), and more held layers by 0.02 eV (0.9%), where the percentages are of those energies' mean size. r²SCAN+rVV10 makes the clean slab a stronger magnet than rev-vdW-DF2 does (1.80 μB an atom against 1.67), and can stand apart on it: counted from CH₄ and H₂, it puts a C atom 0.67 eV higher, against at most 0.13 on the pure metals without spin.", "method": "Plane-wave PAW DFT in our DFT code. rev-vdW-DF2 made the structures and vibrations, from starts that learned potentials proposed, and r²SCAN+rVV10, optB88-vdW and RPBE are single points on those structures. optB88-vdW is close kin to rev-vdW-DF2, so their agreement shows little, and RPBE has no dispersion, so it binds large fragments too weakly. A star marks what is adsorbed. Each fragment is alone in its cell on a clean face, where a film that grows is crowded and rough. Energies are electronic, with no zero-point energy unless they say so. The slab is Co64, with its lowest 32 atoms held, in a cell of 0.85 nm² by 22.5 Å, with a dipole correction. Its k-mesh is 2×2 shifted for structures and 3×3 shifted for energies, which are extrapolated from a Gaussian smearing of 0.2 eV. Each energy had a search for lower electronic states. rev-vdW-DF2's also tested for a magnet, and the other methods have spin only where it found one. Wavenumbers are with the slab held still, so by the reduced mass the stretch of a bond to one of its atoms is too low, by up to about half where that atom is much the lighter. Reactants and products are each at their lowest found, and apart, from runs that aren't among those timed here. Atoms count as bonded within 1.22 times the sum of their covalent radii plus 0.1 Å, and hollows of different stacking aren't told apart.", "search": "The learned potential PET-MAD began 18 scans and 40 guesses with the bonds half made, and refined the lowest, which it also tried at 24 other places. Another learned potential climbed from 32 copies of the lowest tops. DFT tried 4 of the lowest paths, and a lower one may exist. Moves between sites and conformers are taken to be faster than the step. One calculator jumped between all these structures, which is the likely cause of any warning on its trajectory's energy.", "known_errors": ["Against 15 barriers of small molecules on Ru, Rh, Ir and NiAl, derived from measurements (three are those of functionals that match molecular beams, one of them RPBE), the mean absolute error was 0.41 eV (46% of the mean size) in rev-vdW-DF2, 0.50 (55%) in r²SCAN+rVV10, 0.35 (39%) in optB88-vdW and 0.16 (18%) in RPBE. On average rev-vdW-DF2 put the 7 from the gas 0.56 eV (77%) too low, the 5 splittings on the surface 0.29 eV (31%) too low and the 3 recombinations 0.28 eV (22%) too high. In rev-vdW-DF2, 29 differences between them of over 0.2 eV (0.87 on average) were 58% off, and 86% had the right sign. So rev-vdW-DF2 missed our pass mark (0.2 eV and 25%, with differences under 50% off and 85% right in sign). RPBE met it. Trends between faces are barely tested. No measured case had a halogen, a precursor or a large ligand, or was on Mo or a silicide.", "In all 26 whole reactions that were checked against tabulated enthalpies (of metal halides, carbonyls and RuO₄), all four methods put the way from the gaseous precursor to the film too far uphill, by a mean 1.6 to 1.9 eV a molecule (47% to 57% of the mean size). Their spread doesn't show this error, and how it's shared among the steps is unknown.", "A random 162 steps were searched again on PET-MAD alone, about three times as hard and from another seed. In rev-vdW-DF2 its top was over 0.1 eV lower (about 14% of a typical barrier) in 24, and that much higher in 11. Only 10 of the lower ones were converged saddles that lead to the products, and those were at most 0.5 eV lower.", "As a test of the program alone, VASP made r²SCAN+rVV10 single points on the same structures for 1099 steps of smaller fragments without spin. Its barriers differed from our DFT code's by a mean 0.004 eV (0.6% of their mean size), and by at most 0.03."], "outcome": "The top is a saddle that was converged on DFT's forces, with a negative curvature along its mode. DFT relaxations from its two sides gave the structures before and after it. Those could stop at 0.05 eV/Å, so either may be a shelf and no true minimum.", "top_above_the_reactants_eV": {"rev-vdW-DF2": 0.04, "r²SCAN+rVV10": 0.06, "optB88-vdW": 0.07, "RPBE": -0.03, "range": "0.10 eV, of values near zero (0.03 eV without RPBE)"}, "reaction_energy_eV": {"rev-vdW-DF2": -0.11, "r²SCAN+rVV10": -0.14, "optB88-vdW": -0.08, "RPBE": -0.1, "range": "0.06 eV, 56% of their mean size (0.06 eV without RPBE)", "signs": "agree"}, "rates": {"about": "By transition-state theory, at kT/h over the highest in free energy of the top and the two sides, with no tunnelling, diffusion or count of equivalent paths. Where two fragments meet, a constant is per site, and is to be multiplied by both coverages. The adsorbate's atoms vibrate harmonically on a rigid slab, with imaginary modes and those under 50 cm⁻¹ raised to that, which understates the entropy of what is loosely bound.", "°C": [200, 300, 400], "forward": "In every method its free energy only falls, so it's at the theory's ceiling of kT/h, about 1e13 per s.", "backward": {"rev-vdW-DF2_zero_point_change_to_the_top_eV": -0.06, "rev-vdW-DF2_prefactor_over_the_top_at_300_°C_per_s": "1.8e+13", "log10_rate_constant_per_s": {"rev-vdW-DF2": [11.8, 12.1, 12.3], "r²SCAN+rVV10": [11.4, 11.8, 12.0], "optB88-vdW": [12.1, 12.3, 12.5], "RPBE": [11.9, 12.1, 12.4], "range": [0.7, 0.5, 0.5], "range_without_RPBE": [0.7, 0.5, 0.5]}}}, "in_rev-vdW-DF2": {"apart": {"AlH(acac)*": "Al to 3 Co; H to 1 Co", "Al(acac)*": "Al to 3 Co", "H*": "H to 3 Co"}, "along_the_path": {"before": {"eV_against_the_top_on_the_structures_mesh": -0.03, "parting_Al1–H16_Å": 1.85, "bonded": "Al to 3 Co; H to 1 Co"}, "top": {"eV_against_the_top_on_the_structures_mesh": 0.0, "parting_Al1–H16_Å": 2.15, "bonded": "Al to 3 Co; H to 1 Co"}, "after": {"eV_against_the_top_on_the_structures_mesh": -0.09, "parting_Al1–H16_Å": 2.89, "bonded": "Al to 3 Co; H to 3 Co"}}, "at_the_top": {"bonds_to_the_slab_Å": {"Al1–Co(s)": [2.28, 2.42, 2.76], "H16–Co(s)": [1.57]}, "own_bonds_Å": {"C2–C6": 1.49, "Al1–O7": 1.83, "C6–O7": 1.3, "C6–C8": 1.4, "C8–C10": 1.4, "C10–C11": 1.49, "Al1–O15": 1.83, "C10–O15": 1.3}, "bader_charge_e": 0.81, "bader_charges_e": {"Al1": 2.08, "C2": 0.01, "C6": 0.71, "O7": -1.31, "C8": -0.05, "C10": 0.72, "C11": 0.01, "O15": -1.3}, "work_function_eV": {"clean": 5.21, "with_it": 3.5}, "d_band_centre_of_the_bonded_atoms_when_clean_eV": -1.39, "moment_of_the_cell_μB": {"clean": 106.89, "with_it": 105.59}, "largest_move_of_a_slab_atom_Å": 0.07, "wavenumbers_cm-1": "430i 34 42 45 55 83 122 135 141 164 176 191 222 266 367 392 408 528 545 610 636 695 787 932 935 1000 1007 1011 1014 1168 1284 1336 1345 1352 1407 1412 1426 1426 1504 1520 1588 2918 2920 2996 2998 3053 3054 3117", "structure_Å": "Al1 0.00 0.00 1.96; C2 3.20 -0.06 4.41; H3 3.25 0.98 4.76; H4 3.55 -0.74 5.18; H5 3.87 -0.12 3.53; C6 1.81 -0.37 3.95; O7 1.28 0.52 3.16; C8 1.16 -1.55 4.33; H9 1.68 -2.25 4.98; C10 -0.17 -1.84 3.96; C11 -0.86 -3.07 4.43; H12 -0.32 -3.59 5.23; H13 -1.88 -2.83 4.75; H14 -0.96 -3.75 3.56; O15 -0.86 -1.08 3.16; H16 -1.46 1.46 1.36; Co(s) 1.73 0.89 0.00; Co(s) 0.52 -1.27 -0.04; Co(s) -0.78 0.95 0.04"}}, "notes": ["In RPBE the top lies below the reactants or the products, so the barrier is only the rise to the higher of those."], "run_times": ["a search for a fragment's poses with the learned potential PET-MAD (80 atoms): 557 s on 16 vCPUs (AMD EPYC).", "a search for a step's saddles with the learned potential PET-MAD (80 atoms): 950 s on 16 vCPUs (AMD EPYC).", "rev-vdW-DF2 search for a saddle and its ends in our DFT code, with the learned potential PET-MAD choosing the steps, 2 runs (80 atoms): 566 to 1,973 s each on 16 vCPUs (AMD EPYC, Intel Xeon).", "rev-vdW-DF2 relaxation of a slab in our DFT code (64 atoms): 82 s on 16 vCPUs (Intel Xeon).", "rev-vdW-DF2 single point on a slab in our DFT code, with a search for lower electronic states, 3 runs (64 to 80 atoms): 138 to 702 s each on 16 vCPUs (Intel Xeon).", "r²SCAN+rVV10 single point on a slab in our DFT code, with a search for lower electronic states, 2 runs (64 to 80 atoms): 241 to 304 s each on 16 vCPUs (AMD EPYC).", "optB88-vdW single point on a slab in our DFT code, with a search for lower electronic states, 2 runs (64 to 80 atoms): 211 to 277 s each on 16 vCPUs (AMD EPYC, Intel Xeon).", "RPBE single point on a slab in our DFT code, with a search for lower electronic states, 2 runs (64 to 80 atoms): 124 to 213 s each on 16 vCPUs (AMD EPYC).", "searches for saddles and their ends with a learned potential, and not DFT (80 atoms): 22 s on one shared H100.", "rev-vdW-DF2 force constants of an adsorbate by finite differences in our DFT code, 3 runs (80 atoms): 693 to 1,529 s each on 16 vCPUs (AMD EPYC, Intel Xeon)."]}